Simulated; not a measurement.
{"step": "CH3CH(CH3)OH* → CH3CH(CH2)OH* + H*", "covered_by": "CH2CHCH2*, 3 in the cell, or 2.7 a nm²", "face": "Mo(110)", "about": "Part of a network of reactions for the thermal atomic layer deposition of Mo on itself. The slab was cut from the crystal at rev-vdW-DF2's lattice (a = 3.149 Å), and is 6.7 Å thick, with its lowest 50% of atoms held. In rev-vdW-DF2's tests of this slab with Cl, CO and an adatom, a finer k-mesh than the energies' moved an energy of adsorption by up to 0.03 eV (1.5%), a wider cell (where the site was the same) by 0.02 eV (0.8%), and more held layers by 0.02 eV (0.9%), where the percentages are of those energies' mean size. ", "method": "Plane-wave PAW DFT in our DFT code. rev-vdW-DF2 made the structures and vibrations, from starts that learned potentials proposed, and r²SCAN+rVV10, optB88-vdW and RPBE are single points on those structures. optB88-vdW is close kin to rev-vdW-DF2, so their agreement shows little. RPBE has no dispersion, so it binds large fragments too weakly, to the slab and to each other. A star marks what is adsorbed. Energies are electronic, with no zero-point energy unless they say so. PET-MAD ran with D3 dispersion. The slab is Mo64, with its lowest 32 atoms held, in a cell of 1.12 nm² by 25 Å, with a dipole correction. Its k-mesh is 2×2 shifted for structures and 3×3 for energies, which are extrapolated from a Gaussian smearing of 0.2 eV. Each energy had a search for lower electronic states. rev-vdW-DF2's also tested for a magnet, and the other methods have spin only where it found one. In a bond or a structure the slab's atoms are marked (s) and the layer's (l), and z is from the slab's highest atom under the layer alone. Atoms count as bonded within 1.22 times the sum of their covalent radii plus 0.1 Å, and hollows of different stacking aren't told apart. Wavenumbers are with the slab held still, so by the reduced mass the stretch of a bond to one of its atoms is too low, by up to about half where that atom is much the lighter. The layer is held still too, so the stretch of a heavy atom's bond to one of its light atoms can be several times too low. The layer's copies are spectators, and whatever the equation names is added to them. Every structure has that same count, which stay whole on the slab but are arranged anew, and its energy is taken against the layer alone, as its own search arranged it, which needn't be the lowest way. What is added can squeeze the spectators into the rest of a small cell, which can cost more than on a wide face at this coverage. Only a metal atom that is added, bare or in a complex, may bond to spectators, and not if one of its ligands is their like. Any other bond to one counts as another species, and so as another step. Whether such a layer would form, or last at a process's temperature, isn't tested here. Each reactant and product is at its lowest found, in a cell of its own with the whole layer.", "the_layer_alone_in_rev-vdW-DF2": {"copies_by_their_bonds": {"C to 1 Mo; C to 2 Mo; C to 3 Mo; H to 1 Mo (×2)": 2, "C to 1 Mo; C to 3 Mo (×2); H to 1 Mo (×2)": 1}}, "search": "The learned potential PET-MAD began 18 scans and 40 guesses with the bonds half made, tried tops in 64 further arrangements of the spectators, and refined the lowest. DFT tried 3 of its lowest paths, and a lower one may exist. Moves between sites, of the spectators too, are taken to be faster than the step.", "known_errors": ["Against 15 barriers of small molecules on Ru, Rh, Ir and NiAl, derived from measurements (three are those of functionals that match molecular beams, one of them RPBE), the mean absolute error was 0.41 eV (46% of the mean size) in rev-vdW-DF2, 0.50 (55%) in r²SCAN+rVV10, 0.35 (39%) in optB88-vdW and 0.16 (18%) in RPBE. On average rev-vdW-DF2 put the 7 from the gas 0.56 eV (77%) too low, the 5 splittings on the surface 0.29 eV (31%) too low and the 3 recombinations 0.28 eV (22%) too high. In rev-vdW-DF2, 29 differences between them of over 0.2 eV (0.87 on average) were 58% off, and 86% had the right sign. So rev-vdW-DF2 missed our pass mark (0.2 eV and 25%, with differences under 50% off and 85% right in sign). RPBE met it. Trends between faces are barely tested. No measured case had a halogen, a precursor or a large ligand, or was on Mo or a silicide.", "That check is of clean faces. Among spectators only two values were checked, water's binding among O on Ru and CO's barrier to burning among O on Rh (with 0.44 of a layer, against the measured 0.5), and the mean absolute error was 0.18 eV (20% of the mean size) in rev-vdW-DF2, 0.33 (37%) in r²SCAN+rVV10, 0.18 (21%) in optB88-vdW and 0.27 (30%) in RPBE. These are too few for a pass.", "A lower arrangement may exist. A fragment that is no step's reactant has seldom had such a start.", "Of 161 random states and tops on covered faces, a search twice as long from another seed found one lower by over 0.1 eV for 29 (18%), by 1.12 eV at most, and only a higher one for 25. It found one for 1 of the 2 that had none.", "In 14 random cases with no spin in the narrower cells, VASP's r²SCAN+rVV10 gave the saddles' heights over their two ends within 0.008 eV of this program's on average (1.0% of their mean size), and 0.04 eV at worst."], "outcome": "The top is a saddle that was converged on DFT's forces, with a negative curvature along its mode. DFT relaxations from its two sides gave the structures before and after it. Those could stop at 0.05 eV/Å, so either may be a shelf and no true minimum.", "top_above_the_reactants_eV": {"covered": {"rev-vdW-DF2": 1.01, "r²SCAN+rVV10": 1.06, "optB88-vdW": 1.05, "RPBE": 1.25, "range": "0.24 eV, 22% of their mean size (0.05 eV without RPBE)"}, "clean": {"rev-vdW-DF2": 0.69, "r²SCAN+rVV10": 0.69, "optB88-vdW": 0.77, "RPBE": 0.97}}, "top_above_the_free_molecule_eV": {"covered": {"rev-vdW-DF2": 0.3, "r²SCAN+rVV10": 0.22, "optB88-vdW": 0.23, "RPBE": 1.48, "range": "1.26 eV, 226% of their mean size (0.08 eV without RPBE)", "signs": "agree"}, "clean": {"rev-vdW-DF2": -0.34, "r²SCAN+rVV10": -0.5, "optB88-vdW": -0.31, "RPBE": 0.84}}, "rise_of_the_top_from_the_clean_face_eV": {"rev-vdW-DF2": 0.63, "r²SCAN+rVV10": 0.72, "optB88-vdW": 0.55, "RPBE": 0.64, "range": "0.17 eV, 27% of their mean size (0.17 eV without RPBE)", "signs": "agree"}, "rates": {"about": "By transition-state theory, at kT/h over the highest in free energy of the top and the two sides, with no tunnelling, diffusion or count of equivalent paths. Where two fragments meet, a constant is per site, and is to be multiplied by both coverages. The adsorbate's atoms vibrate harmonically on a rigid slab, with imaginary modes and those under 50 cm⁻¹ raised to that, which understates the entropy of what is loosely bound. They leave out the layer's own vibrations and the entropy of its arrangements. The products apart have no energy here, so no rise to them is counted.", "°C": [200, 300, 400], "forward": {"rev-vdW-DF2_zero_point_change_to_the_top_eV": -0.17, "rev-vdW-DF2_prefactor_over_the_top_at_300_°C_per_s": "1.2e+12", "log10_rate_constant_per_s": {"rev-vdW-DF2": [3.1, 4.7, 5.8], "r²SCAN+rVV10": [2.6, 4.3, 5.5], "optB88-vdW": [2.6, 4.3, 5.5], "RPBE": [0.6, 2.6, 4.1], "range": [2.5, 2.1, 1.7], "range_without_RPBE": [0.5, 0.4, 0.3]}}, "from_the_gas": {"about": "Of an ideal gas that is trapped at every collision, and then either leaves or takes this step, on 15 sites a nm². It assumes a free way to where the path begins, which may be a ready hole in the layer, so the real chance may be orders of magnitude lower.", "collisions_per_site_and_s_at_10_Pa": [10000.0, 9500.0, 8700.0], "log10_chance_per_collision_if_the_way_in_is_free": {"rev-vdW-DF2": [-6.8, -6.4, -6.0], "r²SCAN+rVV10": [-6.0, -5.7, -5.5], "optB88-vdW": [-6.1, -5.8, -5.5], "RPBE": [-19.5, -16.8, -14.9], "range": [13.5, 11.1, 9.4], "range_without_RPBE": [0.8, 0.7, 0.5]}}}, "in_rev-vdW-DF2": {"apart": {"CH3CH(CH3)OH*": "O to 1 Mo", "H*": "H to 3 Mo"}, "along_the_path": {"before": {"eV_against_the_top_on_the_structures_mesh": -0.71, "parting_C7–H9_Å": 1.11, "bonded": "O to 1 Mo"}, "top": {"eV_against_the_top_on_the_structures_mesh": 0.0, "parting_C7–H9_Å": 1.51, "bonded": "C to 1 Mo; H to 2 Mo; O to 1 Mo"}, "after": {"eV_against_the_top_on_the_structures_mesh": -0.82, "parting_C7–H9_Å": 2.53, "bonded": "C to 1 Mo; H to 3 Mo; O to 1 Mo"}}, "at_the_top": {"bonds_to_the_slab_Å": {"C7–Mo(s)": [2.44], "H9–Mo(s)": [1.82, 2.12], "O11–Mo(s)": [2.28]}, "own_bonds_Å": {"C1–C5": 1.52, "C5–C7": 1.51, "C5–O11": 1.47}, "bader_charge_e": -0.42, "bader_charges_e": {"C1": 0.02, "C5": 0.43, "C7": -0.2, "O11": -1.08}, "work_function_eV": {"the_layer_alone": 3.64, "with_it": 3.19}, "wavenumbers_cm-1": "1012i 61 111 125 178 191 219 250 376 407 468 487 549 671 776 901 943 1022 1050 1076 1148 1216 1281 1329 1353 1384 1436 1437 1705 2840 2922 2933 2998 3016 3033 3478", "to_the_nearest_spectators_Å": ["H10–H(l) 1.99", "H9–H(l) 2.03", "H6–H(l) 2.18"], "structure_Å": "C1 0.00 0.00 4.38; H2 -0.94 -0.51 4.64; H3 0.82 -0.51 4.91; H4 -0.06 1.04 4.73; C5 0.25 -0.04 2.88; H6 0.28 -1.08 2.51; C7 1.52 0.64 2.44; H8 1.77 1.49 3.10; H9 1.33 1.70 1.38; H10 2.36 -0.06 2.47; O11 -0.87 0.63 2.20; H12 -1.71 0.15 2.40; Mo(s) 1.81 0.60 0.01; Mo(s) 0.94 3.13 -0.14; Mo(s) -0.95 0.58 -0.07; H(l) 3.91 -1.31 2.40; H(l) 0.40 3.36 2.08; H(l) -1.17 -2.72 2.40"}}, "notes": ["In RPBE the reactant lies above the free molecule at this structure, so barriers and rates from that state mean little there."], "doubts": ["The barrier to getting through the layer from the gas has no estimate here, and may be what limits this step."], "run_times": ["a search for a fragment's layers with the learned potential PET-MAD (128 atoms): 2,305 s on 16 vCPUs (AMD EPYC).", "anneals by molecular dynamics, and relaxations with a learned potential, and not DFT (88 atoms): 115 s on one shared H100.", "relaxations with a learned potential, and not DFT (88 atoms): 1 s on one shared H100.", "rev-vdW-DF2 relaxation of a slab in our DFT code, 4 runs (88 atoms): 65 to 91 s each on 16 vCPUs (AMD EPYC).", "rev-vdW-DF2 single point on a slab in our DFT code, with a search for lower electronic states, 3 runs (88 to 100 atoms): 36 to 477 s each on 16 vCPUs (AMD EPYC, Intel Xeon).", "a search for a fragment's poses with the learned potential PET-MAD (76 atoms): 435 s on 16 vCPUs (AMD EPYC).", "a search for a step's saddles with the learned potential PET-MAD, 2 runs (76 to 100 atoms): 461 to 984 s each on 16 vCPUs (AMD EPYC).", "a search for a fragment's poses among spectators with the learned potential PET-MAD (100 atoms): 659 s on 16 vCPUs (Intel Xeon).", "rev-vdW-DF2 search for a saddle and its ends in our DFT code, with the learned potential PET-MAD choosing the steps (100 atoms): 1,043 s on 16 vCPUs (AMD EPYC).", "r²SCAN+rVV10 single point on a slab in our DFT code, with a search for lower electronic states, 2 runs (88 to 100 atoms): 230 to 232 s each on 16 vCPUs (AMD EPYC, Intel Xeon).", "optB88-vdW single point on a slab in our DFT code, with a search for lower electronic states, 2 runs (88 to 100 atoms): 41 to 60 s each on 16 vCPUs (AMD EPYC).", "RPBE single point on a slab in our DFT code, with a search for lower electronic states, 2 runs (88 to 100 atoms): 42 to 52 s each on 16 vCPUs (AMD EPYC).", "rev-vdW-DF2 force constants of an adsorbate by finite differences in our DFT code, 2 runs (100 atoms): 547 to 548 s each on 16 vCPUs (AMD EPYC)."]}